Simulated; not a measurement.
{"formula": "Cs2SnPo3", "space_group": "C2/m", "property": "electric field gradients and quadrupole couplings", "method": {"name": "r²SCAN+rVV10", "program": "dft", "known_error": "In our tests on 74 crystals, 83 quadrupole couplings of various elements lay typically 10% from the measured ones, and within 25% four times in five, though small ones can be far off."}, "notes": ["The gradients are for atoms at rest. Vzz is the tensor's principal value of largest size. A coupling is the size of eQVzz/h, for the isotope's tabulated quadrupole moment Q (Stone, IAEA, INDC(NDS)-0833, 2021). A site's number counts its element's sites in the structure's order.", "Spin–orbit coupling is left out, which can move the gradients at and beside Sn and Po. In our tests it moved some heavy elements' by next to nothing, and Bi's in Bi₂Se₃ by over half.", "We haven't compared a gradient at Po1, Po2 and Po3 with measurement, so the known error doesn't cover it.", "The remaining notes are on the crystal's structure and ground state.", "Nearly all the compounds of Po from which the hull is built are copies of like elements' compounds, so a missing competing phase is likelier than usual.", "The ground state's two gaps alone don't show whether spin–orbit coupling has inverted the bands.", "Without spin–orbit coupling, the gap in r²SCAN+rVV10 of a compound of Pb, Bi or Po can be far wider than the real one, as it is in PbTe and Bi₂Te₃.", "With spin–orbit coupling a gap in r²SCAN+rVV10 is usually too narrow, unless the bands are inverted, so it needn't be nearer the real one than the gap without."], "structure": {"cell": {"a": 14.834, "b": 7.965, "c": 11.132, "beta": 118.91}, "sites": [["Cs", "4i", 0.1067, 0, 0.3787], ["Cs", "4i", 0.3004, 0, 0.1523], ["Sn", "4i", 0.3833, 0, 0.8043], ["Po", "4g", 0, 0.2321, 0], ["Po", "4i", 0.1817, 0, 0.761], ["Po", "4i", 0.4126, 0, 0.5727]], "relaxed_in": "r²SCAN+rVV10", "starting_structure": "a guess, made by putting other elements into another crystal's structure, with its cell estimated from like compounds, by learned potentials and a fit to DFT's volumes"}, "values": {"sites": {"Cs1": {"Vzz_1e21_V_per_m2": 4.37, "asymmetry": 0.35, "Vzz_axis": "at 50° to its shortest bond (to Po)", "isotope": "133Cs", "quadrupole_coupling_size_MHz": 0.363, "highest_NQR_line_MHz": 0.077}, "Cs2": {"Vzz_1e21_V_per_m2": 7.25, "asymmetry": 0.55, "Vzz_axis": "at 66° to its shortest bond (to Po)", "isotope": "133Cs", "quadrupole_coupling_size_MHz": 0.601, "highest_NQR_line_MHz": 0.125}, "Sn": {"Vzz_1e21_V_per_m2": -10.3, "asymmetry": 0.69}, "Po1": {"Vzz_1e21_V_per_m2": -110, "asymmetry": 0.31}, "Po2": {"Vzz_1e21_V_per_m2": 133, "asymmetry": 0.14}, "Po3": {"Vzz_1e21_V_per_m2": 151, "asymmetry": 0.01}}}, "ground_state": {"method": "r²SCAN+rVV10", "program": "dft", "energy_above_hull_meV_per_atom": 32, "magnetic_order": "none"}, "notes_on_the_results": {"notes": ["The remaining notes are on the crystal's structure and ground state.", "Another structure of this formula, one built by analogy with a form of K₂SnTe₃, in space group Cmce, lies 9 meV per atom below the crystal."]}, "run_times": {"this_property": ["r²SCAN+rVV10 single point with electric field gradients (12 atoms, 72 k-points): 31 s on 16 vCPUs (Intel Xeon)."]}}